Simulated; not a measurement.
{"formula": "AgIr(SO4)2", "space_group": "C2/m", "property": "point defect", "of": {"defect": "interstitial Ir"}, "method": {"name": "r²SCAN supercell at one k-point, searched from several starting structures in PBEsol, corrected for its size, and set against HSE06's band edges", "program": "VASP 6.6.1, with our DFT code for the band edges and the permittivity, and pydefect 0.10.1 for the correction"}, "notes": ["Charges from +3 to −1 were calculated, in a supercell of 96 atoms whose images lie 10.5 Å apart. There, at one mean-value k-point, away from Γ, VASP relaxed 17 defect structures with PBEsol, and then, with r²SCAN, the best at each charge that the defect held. A relaxation stops, often at its first step in the second functional, once it is predicted to gain under 4 meV more in the first or 8 meV in the second, and that gain is counted. One that runs out of steps may have up to 50 meV left. The size correction (after Kumagai and Oba) uses a static permittivity of 5.0 to 9.9 by axis.", "O₂ is taken as no richer than at 1000 K and 1 bar, and all else is at 0 K.", "The remaining notes are on the crystal's structure and ground state.", "r²SCAN puts Cu's and Ag's filled d levels too high, so such a compound's gap is typically 0.8 to 1.5 eV too narrow, and can close."], "caution": "Some of these results are doubtful; see the notes after them.", "values": {"host_band_gap_eV": 3.62, "stable_charges": [3, 2, 0, -1], "further_charges_may_be_stable": true, "transition_levels": [{"charges": "+3/+2", "above_valence_band_eV": 0.07, "below_conduction_band_eV": 3.56}, {"charges": "+2/0", "above_valence_band_eV": 0.23, "below_conduction_band_eV": 3.4}, {"charges": "0/-1", "above_valence_band_eV": 3.02, "below_conduction_band_eV": 0.61}], "formation_energy_with_fermi_level_at_valence_band_top_eV": {"+3": 3.72, "+2": 3.78, "+1": 4.02, "0": 4.24, "-1": 7.25}, "formation_energy_with_fermi_level_in_mid_gap_eV": 4.24, "growth_for_these_energies": {"favours_the_defect": "most", "chemical_potentials_from_elements_at_0_K_eV": {"Ir": -0.14}, "in_equilibrium_with": ["solid IrO₂ from the Materials Project", "solid Ir₂S₃ from the Materials Project", "solid Ag₂S₂O₇ from the Materials Project"]}, "opposite_growth": {"chemical_potentials_from_elements_at_0_K_eV": {"Ir": -0.68}, "in_equilibrium_with": ["O₂ gas at 1000 K and 1 bar", "solid Ag₂S₂O₇ from the Materials Project", "solid Ir₂(SO₄)₃ (structure by analogy)"], "adds_to_formation_energy_eV": 0.54}, "unpaired_electrons": {"+3": 0, "+2": 1, "0": 1, "-1": 0}, "capture_of_a_carrier": {"charge_before": -1, "captures": "hole", "zero_phonon_line_eV": 3.01, "relaxation_energy_eV": 0.59, "mean_phonon_energy_meV": 67, "huang_rhys_factor": null, "classical_barrier_to_nonradiative_capture_eV": 2.52, "emission_peak_if_radiative_eV": 2.43, "emission_width_at_300_K_eV": 0.5}}, "structure": {"cell": {"a": 7.971, "b": 5.164, "c": 7.334, "beta": 93.21}, "sites": [["Ag", "2a", 0, 0, 0], ["Ir", "2c", 0, 0, 0.5], ["S", "4i", 0.3666, 0, 0.7143], ["O", "4i", 0.2544, 0, 0.5464], ["O", "4i", 0.2884, 0, 0.8865], ["O", "8j", 0.0209, 0.2643, 0.2932]], "relaxed_in": "r²SCAN", "starting_structure": "a calculated one, made by putting other elements into a structure from the Materials Project or the Crystallography Open Database and relaxing it with the learned potential PET-OMat"}, "ground_state": {"method": "r²SCAN", "program": "our DFT code", "energy_above_hull_meV_per_atom": 0, "magnetic_order": "none"}, "notes_on_the_results": {"notes": ["Aligned by the mean electrostatic potential, HSE06's valence-band top lies 0.92 eV below r²SCAN's, and its conduction-band bottom 0.59 eV above r²SCAN's, whose gap is 2.11 eV with the supercell's settings. These values leave out spin–orbit coupling, which hardly changes the ground state's gap. Unless it is said below, a deep level stays put while those edges move, so its depth changes by that edge's shift.", "The level (+2/0) takes more than one electron at once, but there the charge +1 lies 0.01 eV higher, so near that a negative U isn't shown.", "At a charge of +3, it has 6 O at 2.06 to 2.19 Å. At a charge of +2, with one unpaired electron and 55% of the atoms' spin on one Ir, it has 4 O at 1.85 to 2.19 Å, and one S atom has moved 1.5 Å away from it. At a charge of 0, with one unpaired electron and 82% of the atoms' spin on one Ir and one O, it has 3 O at 1.84 to 2.24 Å and 1 S at 2.18 Å, and 3 O atoms have moved 0.8 to 1.0 Å away from it. At a charge of −1, it has 3 O at 1.88 to 2.28 Å and 1 S at 2.12 Å, and 2 O atoms have moved 1.0 Å off their sites.", "From its element at 0 K, whatever else that would form, it costs 0.14 eV less.", "At a charge of −1 the defect can capture a hole from the valence-band top, which frees 3.01 eV. The atoms then move, by 4.5 amu^½ Å in mass-weighted distance, and give 0.59 eV to phonons, so the emission peaks at 2.43 eV. Of that relaxation, 0.24 eV is the correction for the cell's size, mostly for the ions' polarisation beyond it. The motion and its forces are only those within the cell. By the forces that set off that motion, the phonons' mean energy is 67 meV, and so the Huang–Rhys factor is 8.8. That makes the band 0.47 eV wide at half its height in the cold, and 0.50 eV at 300 K. The two states' parabolas cross 2.5 eV up, which is the classical barrier to capture without light. Any error in HSE06's gap passes into these energies. Stiff modes rule the phonons' mean energy, and far softer ones the atoms' motion, so that Huang–Rhys factor can't be trusted. This isn't the light of a transition within Ir's own d or f shells, which wasn't calculated. The hole is taken from its band's edge, though by this method it first traps itself in this crystal, by 0.31 eV, which would lower the zero-phonon line by as much. In our tests in GaN, this method's emission peaks were 0.15 to 0.9 eV too low.", "Where Ir has a partly filled d or f shell, its levels are less sure, since r²SCAN misplaces such a shell. That near the valence-band top, and at so high a charge, (+3/+2) and (+2/0) may not lie in the gap at all, given the error of the correction for the cell's size.", "The size correction reaches 2.8 eV, so the energy at a charge of +3 is less sure. The level (+3/+2) lies inside r²SCAN's own valence band, and would leave the gap if it moved with that edge to HSE06's. The level (+2/0) lies inside r²SCAN's own valence band, and would leave the gap if it moved with that edge to HSE06's. By this method, the last hole at a charge of +3 and +2 is bound hardly more deeply, if at all, than one that traps itself in the perfect crystal, which gains 0.31 eV with its self-interaction avoided. So it may belong or pass to the host, and those charges may not be stable. By this method, the last electron at a charge of −1 is bound hardly more deeply, if at all, than one that traps itself in the perfect crystal, which gains 0.82 eV with its self-interaction avoided. So it may belong or pass to the host, and that charge may not be stable. Each charge's spin was chosen at a k-point that splits degenerate levels, and in PBEsol unless another came close there, so a higher one may be the true one. Only its likeliest places were calculated, so a lower one may have been missed. Only the nearest neighbours are listed, so longer bonds may be left out. In such a compound of Ir, HSE06's gap may be too wide as well as too narrow, and the levels' depths err with it. The edges' error also passes into the formation energies of charged states, and of those with a shallow or localised carrier."], "on_the_method": {"known_error": "This sort of defect wasn't checked systematically, but donors' levels deeper than 0.1 eV were 0.4 eV from measured ones on average, and anion vacancies' 0.6 eV; formation energies were 0.5 eV off for Schottky and Frenkel pairs, nearly all in halides, and a like calculation of neutral oxygen vacancies was 0.8 eV off."}}, "run_times": {"this_property": ["Our DFT code, r²SCAN single point (12 atoms, 64 k-points): 7 s on 4 vCPUs (Intel Xeon 6975P-C).", "Our DFT code, HSE06 single point with band energies (12 atoms, 64 k-points, bands at 3 k-points): 55 s on 16 vCPUs (Intel Xeon).", "Our DFT code, r²SCAN single point with band energies (12 atoms, 147 k-points, bands at 4 k-points): 7 s on 4 vCPUs (AMD EPYC 9R45).", "Our DFT code, r²SCAN DFPT Γ-point phonons, permittivity and Born charges with their ground state (12 atoms, 96 k-points, further k-points of its own for the field's response): 40 s on 16 vCPUs (AMD EPYC).", "pydefect, finite-size charge corrections, 20 runs: 2 to 5 s each on 4 vCPUs, summing to 49 s.", "Its runs, timed or not, include those on the perfect crystal, and any on an element, but not those behind its hull of competing phases."]}}